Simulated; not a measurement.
{"formula": "Er3Ni6Si2", "space_group": "Im-3m", "property": "electric field gradients and quadrupole couplings", "method": {"name": "r²SCAN", "program": "our DFT code", "known_error": "In our tests on 74 crystals, 83 quadrupole couplings of various elements lay typically 10% from the measured ones, and within 25% four times in five, though small ones can be far off."}, "notes": ["The gradients are for atoms at rest. Vzz is the tensor's principal value of largest size. A coupling is the size of eQVzz/h, for the isotope's tabulated quadrupole moment Q (Stone, IAEA, INDC(NDS)-0833, 2021).", "The gradient at Ni is less sure than the known error says. In our repeats of gradients over 0.3 × 10²¹ V/m² that passed our other checks, our DFT code's and VASP's sizes differed by over a quarter at 17 of 48 sites of Ni and 12 of 44 of Ir, against 4% of all others.", "In our tests on five metals of lanthanides with 4f in the core, each relaxed in both codes, our DFT code's and VASP's gradients at atoms other than the lanthanide and Pt differed by up to a quarter, and small ones and their asymmetries by more.", "Any hyperfine field from the 4f moments of Er is left out.", "The remaining notes are on the crystal's structure and ground state.", "Er is calculated as trivalent, with its 4f electrons held in the core, so their moment and levels are left out. Its PAW file is pslibrary's, regenerated with an added f projector that was set by agreement with VASP."], "caution": "Some of these results are doubtful; see the notes after them.", "values": {"sites": {"Er": {"Vzz_1e21_V_per_m2": null}, "Ni": {"Vzz_1e21_V_per_m2": 1.98, "asymmetry": 0.42, "Vzz_axis": "along ⟨100⟩", "isotope": "61Ni", "quadrupole_coupling_size_MHz": 7.76, "highest_NQR_line_MHz": 3.99}, "Si": {"Vzz_1e21_V_per_m2": -0.18, "asymmetry": 0.0}}}, "structure": {"cell": {"a": 8.65}, "sites": [["Er", "12e", 0.2874, 0, 0], ["Ni", "24h", 0, 0.3304, 0.3304], ["Si", "8c", 0.25, 0.25, 0.25]], "relaxed_in": "r²SCAN", "starting_structure": "a calculated one from the Materials Project"}, "ground_state": {"method": "r²SCAN", "program": "our DFT code", "energy_above_hull_meV_per_atom": 0, "magnetic_order_without_4f_moments": "none"}, "notes_on_the_results": {"notes": ["In 10²¹ V/m², Vzz comes out as +13.0 (asymmetry 0.00) at Er. That isn't given as a value, since the 4f electrons are frozen as a round shell, which leaves out their own gradient.", "By Löwdin's projections, Ni's d orbitals hold 8.86 electrons, and dxy + dx²−y² − (dxz + dyz)/2 − dz² is +0.12, with z along the axis of Vzz. These counts move charge from anions to cations, so they compare only between sites with like neighbours, and to about 0.03 electron. A positive imbalance makes Vzz more positive, but uneven p orbitals, which aren't counted, often outweigh it.", "At Si, a coarser mesh of k-points may change the gradient by up to a quarter, or by 0.04 × 10²¹ V/m² where it is small."]}, "run_times": {"this_property": ["Our DFT code, r²SCAN single point with electric field gradients (22 atoms, 9×9×9 k-mesh): 17 s on 16 vCPUs (AMD EPYC).", "Our DFT code, r²SCAN single point with electric field gradients (22 atoms, 7×7×7 k-mesh): 33 s on 4 vCPUs (AMD EPYC).", "Our DFT code, r²SCAN single point (22 atoms, 7×7×7 k-mesh): 42 s on 4 vCPUs (AMD EPYC).", "Together these used 9.5 vCPU-minutes."]}}